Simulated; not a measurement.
{"formula": "KBiCu2F8", "space_group": "I422", "property": "band gap and magnetic moments under pressure", "method": {"name": "r²SCAN, from cells of slightly less and more volume with the shape and atoms relaxed, at 0 K", "program": "dft", "known_error": "In our tests of r²SCAN on nine mostly stiff crystals without moments, the gap's dE/d ln V was on average 1.0 eV from the measured one and its dE/dP 7 meV per GPa, though a soft crystal's error per GPa can be many times that, and those tests say nothing of a magnet's slopes."}, "notes": ["The slopes leave out spin–orbit coupling, which can change them.", "The remaining notes are on the crystal's structure and ground state.", "r²SCAN can choose the wrong magnetic order, or give one to a crystal that really has none."], "caution": "Some of these results are doubtful; see the notes after them.", "values": {"gap_slope_with_pressure_meV_per_GPa": 7.3, "gap_slope_with_log_volume_eV": -0.46, "least_direct_gap_slope_with_log_volume_eV": -0.46, "log_moment_slope_with_log_volume": 0.0, "hydrostatic_bulk_modulus_GPa": 62.1}, "structure": {"cell": {"a": 5.702, "c": 10.46}, "sites": [["K", "2a", 0, 0, 0], ["Bi", "2b", 0, 0, 0.5], ["Cu", "4d", 0, 0.5, 0.25], ["F", "16k", 0.1483, 0.3112, 0.6255]], "relaxed_in": "r²SCAN", "starting_structure": "a calculated one, made by putting other elements into a structure from the Materials Project or the Crystallography Open Database and relaxing it with the learned potential PET-OMat"}, "ground_state": {"method": "r²SCAN", "program": "dft", "energy_above_hull_meV_per_atom": 15, "band_gap_eV": 2.25, "band_gap_with_spin_orbit_eV": 2.15, "magnetic_order": "antiferromagnetic"}, "notes_on_the_results": {"notes": ["With 2% less and more volume (steps of 0.02 in ln V), and the shape and atoms relaxed, in the same magnetic order, the pressure changes by +1.32 and −1.17 GPa, which is a bulk modulus of 62.1 GPa. Each 1% of volume changes a by 0.45% and c by 0.10%.", "The r²SCAN gap changes by +8 meV when squeezed and by −10 meV when stretched, so dE/d ln V is −0.46 eV and dE/dP is 7.3 meV per GPa.", "The least direct gap changes by +9 meV when squeezed and by −10 meV when stretched, so its dE/d ln V is −0.46 eV and its dE/dP is 7.3 meV per GPa.", "The integral of the spin density's size, which is 0.18 μB per atom, changes by 0.00% when squeezed and by −0.02% when stretched, so d ln m/d ln V is 0.00.", "A slope of under 1 eV in the volume is within the method's error, so even its sign is unsure.", "The remaining notes are on the crystal's structure and ground state.", "Without a U, the gap in r²SCAN of a compound with moments on an open d shell can be several times too narrow."]}, "run_times": {"this_property": ["r²SCAN relaxation in a fixed cell, 5 runs (24 atoms, 128 k-points, spin-polarised): from 12 s (1 step) to 40 s (4 steps) on 16 vCPUs, summing to 1.9 min.", "r²SCAN single point with band energies, 3 runs (24 atoms, 128 k-points, bands at 46 k-points, spin-polarised): 33 to 37 s each on 16 vCPUs (Intel Xeon), summing to 1.7 min.", "Together these used 59 vCPU-minutes."]}}